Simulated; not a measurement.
{"formula": "YAgIn6", "space_group": "Cmmm", "property": "electric field gradients and quadrupole couplings", "method": {"name": "r²SCAN", "program": "dft", "known_error": "In our tests on 74 crystals, 83 quadrupole couplings of various elements lay typically 10% from the measured ones, and within 25% four times in five, though small ones can be far off."}, "notes": ["The gradients are for atoms at rest. Vzz is the tensor's principal value of largest size. A coupling is the size of eQVzz/h, for the isotope's tabulated quadrupole moment Q (Stone, IAEA, INDC(NDS)-0833, 2021). A site's number counts its element's sites in the structure's order.", "Spin–orbit coupling is left out, which can move the gradients at and beside In. In our tests it moved some heavy elements' by next to nothing, and Bi's in Bi₂Se₃ by over half."], "caution": "Some of these results are doubtful; see the notes after them.", "structure": {"cell": {"a": 7.486, "b": 10.846, "c": 4.848}, "sites": [["Y", "2a", 0, 0, 0], ["Ag", "2b", 0.5, 0, 0], ["In", "4e", 0.25, 0.25, 0], ["In", "4h", 0.2993, 0, 0.5], ["In", "4j", 0, 0.2079, 0.5]], "relaxed_in": "r²SCAN", "starting_structure": "a calculated one from the Alexandria database"}, "values": {"sites": {"Y": {"Vzz_1e21_V_per_m2": 1.91, "asymmetry": 0.8}, "Ag": {"Vzz_1e21_V_per_m2": 7.34, "asymmetry": 0.15}, "In1": {"Vzz_1e21_V_per_m2": 12.2, "asymmetry": 0.98, "isotope": "115In", "quadrupole_coupling_size_MHz": 229, "highest_NQR_line_MHz": 34.9}, "In2": {"Vzz_1e21_V_per_m2": 14.7, "asymmetry": 0.19, "Vzz_axis": "along b", "isotope": "115In", "quadrupole_coupling_size_MHz": 274, "highest_NQR_line_MHz": 45.5}, "In3": {"Vzz_1e21_V_per_m2": -9.98, "asymmetry": 0.25, "Vzz_axis": "along c", "isotope": "115In", "quadrupole_coupling_size_MHz": 186, "highest_NQR_line_MHz": 30.9}}}, "ground_state": {"method": "r²SCAN", "program": "dft", "energy_above_hull_meV_per_atom": 89, "magnetic_order": "none"}, "notes_on_the_results": {"notes": ["By Löwdin's projections, In1's p orbital along the axis of Vzz holds 0.55 electrons, and the two across it 0.68 each on average; In2's p orbital along the axis of Vzz holds 0.52 electrons, and the two across it 0.77 each on average; In3's p orbital along the axis of Vzz holds 0.73 electrons, and the two across it 0.59 each on average. These counts move charge from anions to cations, so they compare only between sites with like neighbours, and to about 0.03 electron. In our tests such counts followed large changes of a gradient, but not always those of about 10%.", "At Y and Ag, a coarser mesh of k-points may change the gradient by up to a quarter, or by 0.04 × 10²¹ V/m² where it is small.", "Where the asymmetry is near 1, Vzz's sign and axis say little."]}, "run_times": {"this_property": ["r²SCAN single point with electric field gradients, 2 runs (8 atoms): 9 s (960 k-points) and 33 s (2,112 k-points) on 16 vCPUs.", "r²SCAN single point (8 atoms, 480 k-points): 37 s on 4 vCPUs (Intel Xeon).", "Together these used 14 vCPU-minutes."]}}